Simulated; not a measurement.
{"formula": "SrB2C2", "space_group": "I4/mcm", "property": "refractive index and optical absorption", "method": {"name": "r²SCAN by independent particles, moved to HSE06's gap, without excitons, local fields, phonons or spin–orbit coupling", "program": "dft", "known_error": "In our tests on 54 crystals with direct gaps over 1.2 eV, it missed the refractive index measured below the gap by 3% on average, while Abbe numbers were about a quarter too high, and absorption near the edge was often only half the measured."}, "notes": ["Coordinates of k are in the reciprocal axes of the conventional cell."], "structure": {"cell": {"a": 5.395, "c": 8.146}, "sites": [["Sr", "4a", 0, 0, 0.25], ["B", "8h", 0.1396, 0.6396, 0], ["C", "8h", 0.3416, 0.8416, 0]], "relaxed_in": "r²SCAN", "starting_structure": "a calculated one, made by putting other elements into a structure from the Materials Project or the Crystallography Open Database and relaxing it with the learned potential PET-OMat"}, "values": {"refractive_index_at_long_wavelengths": 3.12, "electronic_permittivity": 9.74, "refractive_index_at_589_nm": 2.78, "refractive_index_at_589_nm_by_polarisation": {"across c": 3.15, "along c": 1.92}, "birefringence_at_long_wavelengths": 0.852, "birefringence_at_589_nm": 1.227, "abbe_number": null, "onset_of_direct_absorption_at_1_per_μm_eV": 1.83, "onset_above_band_gap_eV": 0.97, "onset_of_direct_absorption_at_10_per_μm_eV": 1.87, "direct_absorption_at_589_nm_per_μm": 80, "efficiency_of_an_ideal_solar_cell_0.5_μm_thick_by_direct_absorption_percent": 10.5}, "ground_state": {"method": "r²SCAN", "program": "dft", "energy_above_hull_meV_per_atom": 0, "magnetic_order": "none"}, "notes_on_the_results": {"notes": ["Every transition is moved up by 0.62 eV, which makes the least direct gap 1.41 eV, as in HSE06. The band gap in HSE06 is 0.86 eV, and without phonons nothing is absorbed between the two.", "The transition across r²SCAN's least direct gap, at a point near k = (0.03, 0.03, 0.9), is forbidden or nearly so: its Kane energy 2|p|²/m is under 0.01 eV. The first transition at that point whose mean Kane energy is 1 eV or more lies 1.28 eV higher.", "Direct absorption that is under 1 per μm, but can still matter in a thick piece, begins at the least direct gap of 1.41 eV.", "The polarisations' onsets lie close together: their spread, from where one reaches 1 per μm to where all do, is 0.01 eV.", "Up to 8 eV, the mean ε₂, smoothed, has a peak of 29 at 2.0 eV.", "Light of 589 nm lies above the direct gap, so the index there is the real part of a complex one, which we haven't tested and which can change fast with the wavelength. The mean index doesn't rise from 656 nm to 486, where it is 6.73 and 2.10, so it has no Abbe number.", "Sunlight (AM1.5G) offers 52.1 mA/cm² above the band gap of 0.86 eV, of which a film 500 nm thick on a mirror, with no reflection at its front, absorbs 20.5 by direct transitions. With only the radiative loss of a perfect absorber with that gap, a film's efficiency would be 10.5%. With so indirect a gap a real film also absorbs with a phonon's help, as silicon does, and could be far more efficient.", "The onsets share the error of HSE06's gap. In our tests on 27 semiconductors to which it gave under 1 eV, HSE06 missed the measured gap by 0.2 eV on average.", "The remaining notes are on the crystal's structure and ground state.", "At its size, the gap in r²SCAN is typically 20 to 40% too narrow, by our tests, and can be under half the real one."]}, "run_times": {"this_property": ["HSE06 single point with band energies (10 atoms, 5×5×5 k-mesh, bands at 8 k-points): 18 s on 16 vCPUs (AMD EPYC).", "r²SCAN single point with independent-particle optics, 2 runs (10 atoms, 7×7×7 k-mesh): 7 s (1 k-point for the optics, 24 empty bands) and 2.4 min (38 empty bands) on 4 vCPUs (AMD EPYC).", "Together these used 15 vCPU-minutes."]}}